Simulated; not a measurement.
{"formula": "FeUI6", "space_group": "C2/m", "property": "altermagnetism and spin splitting", "method": {"name": "r²SCAN+U+rVV10 (U = 2.5 eV on Fe)", "program": "dft", "known_error": "Its classing of a given order agreed with a second analysis for all 137 antiferromagnets in our tests, so it is as sure as the calculated order and structure."}, "notes": ["The values leave out spin–orbit coupling.", "The remaining notes are on the crystal's structure and ground state.", "A partly filled 5f shell has several states in r²SCAN, and a calculation can end in one that is up to 0.1 eV per atom above the lowest, with another gap and another ranking of the magnetic orders.", "The moments on uranium are the spins alone, without the orbital moment, which opposes the spin and is usually as large or larger. The real moments on uranium, and their order, may be quite different, or they may vanish.", "r²SCAN puts the filled 5f levels of uranium too high and the empty ones too low, so the real gap may be much wider than r²SCAN's, as it was by 1.5 to 2 eV in our tests of three dioxides.", "r²SCAN+U+rVV10 can choose the wrong magnetic order, or give one to a crystal that really has none."], "structure": {"cell": {"a": 7.294, "b": 12.597, "c": 6.945, "beta": 90.41}, "sites": [["Fe", "2a", 0, 0, 0], ["U", "2c", 0, 0, 0.5], ["I", "4i", 0.3247, 0, 0.7647], ["I", "8j", 0.164, 0.1615, 0.2338]], "relaxed_in": "r²SCAN+U+rVV10 (U = 2.5 eV on Fe)", "starting_structure": "a calculated one from the Alexandria database"}, "values": {"is_altermagnet": false, "largest_spin_moment_within_a_sphere_μB": 3.65}, "ground_state": {"method": "r²SCAN+U+rVV10", "program": "dft", "energy_above_hull_meV_per_atom": 0, "magnetic_order": "antiferromagnetic"}, "notes_on_the_results": {"notes": ["In the calculated order, spins are opposed in all of the Fe–U pairs at 3.47 Å. The real crystal's pattern can be another.", "It isn't an altermagnet, since a translation takes one spin's atoms to the other's, which makes the two spins' bands the same at every k-point. None of the orders that were searched is one.", "The remaining notes are on the crystal's structure and ground state.", "The crystal's structure is within 0.1 Å of space group P-31m."]}}